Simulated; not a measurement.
{"formula": "La3Ga3Al2SnO14", "space_group": "P321", "property": "Seebeck coefficient against doping and temperature", "of": {"carriers": "holes"}, "method": {"name": "Boltzmann equation at a constant relaxation time, on r²SCAN's bands with spin–orbit coupling", "program": "The DFT code and BoltzTraP2 26.3.1", "known_error": "In our only tests with gaps over 1 eV in r²SCAN, on three oxides and TiCoSb, whose gaps reach 2.2 eV, it fell short of all 14 measured coefficients, typically by a third."}, "notes": ["BoltzTraP2 interpolated the bands from 42 k-points that symmetry leaves distinct, and misses further points near the edges by about 3 meV.", "Each mass is that of one parabolic band with as many holes and the same conductivity or Seebeck coefficient.", "The values without an axis are for grains of all orientations side by side.", "While one sign of carrier conducts, the coefficient depends on how the relaxation time changes with energy, and not on its length. The second set of values has scattering in proportion to the density of states, which in doped crystals missed measurements by more, nearly always falling short, and sometimes had the wrong sign.", "Doping only moves the Fermi level in the static crystal's bands, which is crude at 10²¹ per cm³. Phonon drag and polarons are left out, and whether the crystal can be so doped or so heated isn't calculated.", "The remaining notes are on the crystal's structure and ground state.", "The gap in r²SCAN is typically 20 to 30% too narrow, by our tests."], "caution": "Some of these results are doubtful; see the notes after them.", "structure": {"cell": {"a": 8.248, "c": 5.129}, "sites": [["La", "3e", 0.4299, 0, 0], ["Ga", "3f", 0.7525, 0, 0.5], ["Al", "2d", "1/3", "2/3", 0.4638], ["Sn", "1a", 0, 0, 0], ["O", "2d", "1/3", "2/3", 0.8024], ["O", "6g", 0.0857, 0.2286, 0.7603], ["O", "6g", 0.1529, 0.6877, 0.3126]], "relaxed_in": "r²SCAN", "starting_structure": "a calculated one from the Materials Project"}, "values": {"net_doping_per_cm3": [1e+18, 1e+19, 1e+20, 1e+21], "seebeck_coefficient_microvolt_per_K": {"300 K": [726, 528, 331, 148], "600 K": [797, 599, 401, 204], "900 K": [834, 635, 437, 239]}, "seebeck_coefficient_with_scattering_by_density_of_states_microvolt_per_K": {"300 K": [644, 446, 252, 78], "600 K": [740, 542, 344, 152], "900 K": [791, 592, 394, 198]}, "seebeck_coefficient_by_axis_microvolt_per_K": {"a": {"300 K": [724, 525, 329, 148], "600 K": [793, 595, 397, 200], "900 K": [827, 629, 431, 232]}, "c": {"300 K": [734, 536, 339, 150], "600 K": [811, 613, 415, 220], "900 K": [853, 655, 456, 260]}}, "conductivity_over_relaxation_time_1e18_per_ohm_m_s": {"300 K": [0.006, 0.06, 0.59, 5.3], "600 K": [0.0037, 0.037, 0.36, 3.3], "900 K": [0.0025, 0.024, 0.24, 2.3]}, "conductivity_over_relaxation_time_by_axis_1e18_per_ohm_m_s": {"a": {"300 K": [0.0071, 0.071, 0.7, 6.2], "600 K": [0.0043, 0.043, 0.42, 3.8], "900 K": [0.0028, 0.028, 0.28, 2.6]}, "c": {"300 K": [0.0037, 0.037, 0.37, 3.4], "600 K": [0.0025, 0.025, 0.24, 2.2], "900 K": [0.0018, 0.018, 0.18, 1.7]}}, "fermi_level_below_the_valence_band_top_eV": {"300 K": [-0.15, -0.09, -0.03, 0.05], "600 K": [-0.37, -0.25, -0.13, -0.01], "900 K": [-0.62, -0.44, -0.26, -0.08]}, "conductivity_mass_in_electron_masses": {"300 K": [4.7, 4.7, 4.8, 5.3], "600 K": [7.7, 7.7, 7.7, 8.6], "900 K": [12, 12, 12, 12]}, "seebeck_mass_in_electron_masses": {"300 K": [6.0, 6.0, 6.1, 6.0], "600 K": [5.3, 5.3, 5.2, 5.0], "900 K": [4.6, 4.6, 4.6, 4.4]}, "highest_power_factor_over_relaxation_time_1e10_W_per_m_K2_s": {"300 K": 12, "600 K": 14, "900 K": 13}, "doping_at_that_power_factor_per_cm3": {"300 K": 8e+20, "600 K": 1e+21, "900 K": 1e+21}, "seebeck_coefficient_at_that_power_factor_microvolt_per_K": {"300 K": 168, "600 K": 204, "900 K": 239}, "gap_of_these_bands_eV": 4.47}, "ground_state": {"method": "r²SCAN", "program": "dft", "energy_above_hull_meV_per_atom": 17, "magnetic_order": "none"}, "notes_on_the_results": {"notes": ["The bands have a gap of 4.47 eV, against a gap of 4.49 eV without spin–orbit coupling. r²SCAN puts empty f bands too low and filled ones too high, so these results would be unreliable if the narrow f bands of La lay near a band edge, which this calculation doesn't tell.", "Within 0.3 eV of their top, the valence bands have maxima at A (one valley), at A (one valley, 0.03 eV lower), at a point near k = (0, 0.27, 0.01) (one valley, in one spin–orbit branch, 0.08 eV lower), at a point near k = (0.15, 0.15, 0) (one valley, in one spin–orbit branch, 0.09 eV lower) and further off at other points. Here k is in the reciprocal axes of the conventional cell. Valleys with a barrier of under 15 meV between them count as one. Where the coupling parts the spins, a valley that is named for a point may lie beside it.", "The highest power factor is sought among the dopings of 10¹⁷ to 10²¹ per cm³ that give the coefficient the carriers' own sign, and leave the Fermi level within 0.5 eV of the gap. At 600 and 900 K it is still rising at one of those limits."]}, "run_times": {"this_property": ["r²SCAN+SOC single point with band energies, 3 runs (23 atoms, 36 k-points): from 9 s (bands at 3 k-points) to 75 s (bands at 52 k-points) on 16 vCPUs, summing to 2.0 min.", "BoltzTraP2, band interpolation and Boltzmann transport (23 atoms, 54 bands, 42 irreducible k-points): 16 s on 4 vCPUs (AMD EPYC).", "BoltzTraP2, band interpolation and search for valleys (23 atoms, 54 bands, 42 irreducible k-points): 4 s on 4 vCPUs (AMD EPYC).", "Together these used 33 vCPU-minutes."]}}